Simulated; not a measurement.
{"formula": "Cu2MgTiS4", "space_group": "I-42m", "property": "point defect", "of": {"defect": "Ni on Mg's site"}, "method": {"name": "HSE06 supercell at one k-point, with the atoms held where r²SCAN left them after a search in PBEsol, and corrected for its size", "program": "VASP 6.6.1, with our DFT code for the band gap and the permittivities, and pydefect 0.10.1 for the correction", "known_error": "Twelve levels of V to Ni in five semiconductors, none an oxide or halide, lay 0.2 eV too near the valence band on average and up to 0.75."}, "notes": ["Charges from +2 to −2 were calculated, in a supercell of 48 atoms whose images lie 10.1 Å apart. There, at one mean-value k-point, away from Γ, VASP relaxed 23 defect structures with PBEsol, and then, with r²SCAN, the best at each charge that the defect held. A relaxation stops, often at its first step in the second functional, once it is predicted to gain under 4 meV more in the first or 8 meV in the second, and that gain is counted. One that runs out of steps may have up to 50 meV left. The size correction (after Kumagai and Oba) uses a static permittivity of 11.0 to 13.0 by axis.", "VASP then ran HSE06 on four of the defect's structures and on the perfect cell, with the atoms held. Those are the states that were stable in r²SCAN or might become so, with any other spin that lay lowest in PBEsol but that neither of the two could hold, and the hybrid hasn't tested any other charge. The valence-band top is the perfect cell's highest level, moved by r²SCAN's step from its k-point to the true top, and the gap of 1.9 eV is HSE06's by our DFT code.", "Where Ni has a partly filled d or f shell, its levels are less sure, since its structures and spins come from semilocal functionals, and a hybrid too can misplace such a shell.", "An electron that might trap itself beside it wasn't sought. Only the nearest neighbours are listed, so longer bonds may be left out.", "The remaining notes are on the crystal's structure and ground state.", "r²SCAN puts Cu's and Ag's filled d levels too high, so such a compound's gap is typically 0.6 to 1.1 eV too narrow, and can close."], "caution": "Some of these results are doubtful; see the notes after them.", "values": {"host_band_gap_eV": 1.95, "stable_charges": null, "transition_levels": [{"charges": "+1/0", "above_valence_band_eV": null, "below_conduction_band_eV": null}, {"charges": "0/-1", "above_valence_band_eV": 1.23, "below_conduction_band_eV": 0.72}]}, "structure": {"cell": {"a": 5.466, "c": 10.481}, "sites": [["Cu", "4d", 0, 0.5, 0.25], ["Mg", "2a", 0, 0, 0], ["Ti", "2b", 0, 0, 0.5], ["S", "8i", 0.2373, 0.2373, 0.3694]], "relaxed_in": "r²SCAN", "starting_structure": "a calculated one from the Alexandria database"}, "ground_state": {"method": "r²SCAN", "program": "our DFT code", "energy_above_hull_meV_per_atom": 45, "magnetic_order": "none"}, "notes_on_the_results": {"notes": ["A carrier is widely spread in the hybrid. In so small a cell its exchange with itself and the size correction then make its level too deep, so that isn't settled.", "As the Fermi level rises through the gap, the defect's charge seems to go from +1 to 0, then −1. (+1/0) isn't settled, and came out 0.00 eV above the valence-band top and 1.94 eV below the conduction-band bottom. (0/−1) lies 1.23 eV above the valence-band top and 0.72 eV below the conduction-band bottom.", "Counting from the valence-band top, the study from r²SCAN's energies, in the same gap, has (0/−1) at 1.26 eV.", "At a charge of 0, with two unpaired electrons and 83% of the atoms' spin on one Ni, it has 4 S at 2.29 Å, where Mg had 4 S at 2.45 Å. At a charge of −1, with one unpaired electron and 88% of the atoms' spin on one Ni, it has 4 S at 2.27 Å, where Mg had 4 S at 2.45 Å. At a charge of +1, with three unpaired electrons and 54% of the atoms' spin on one Ni, it has 4 S at 2.28 Å, where Mg had 4 S at 2.45 Å.", "At a charge of +1 a carrier has a wide orbital, which in so small a cell gains up to 0.14 eV too much by exchange with itself, so it may be bound that much less."]}, "run_times": {"this_property": ["Our DFT code, r²SCAN single point (8 atoms, 75 k-points): 9 s on 4 vCPUs (Intel Xeon).", "Our DFT code, HSE06 single point with band energies (8 atoms, 5×5×5 k-mesh, bands at 4 k-points): 45 s on 16 vCPUs (AMD EPYC).", "Our DFT code, r²SCAN single point with band energies (8 atoms, 147 k-points, bands at 4 k-points): 10 s on 4 vCPUs (Intel Xeon).", "Our DFT code, r²SCAN DFPT Γ-point phonons, permittivity and Born charges with their ground state (8 atoms, 147 k-points, further k-points of its own for the field's response): 55 s on 16 vCPUs (Intel Xeon).", "pydefect, finite-size charge corrections, 25 runs: 2 to 3 s each on 4 vCPUs, summing to 52 s.", "Its runs, timed or not, include those on the perfect crystal, and the semilocal search for the defect's structures."]}}